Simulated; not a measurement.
{"formula": "La3RuAg", "space_group": "P-1", "property": "plasma frequency and Fermi velocity", "method": {"name": "r²SCAN", "program": "The DFT code and BoltzTraP2 26.3.1", "known_error": "In our tests on 28 metals, its plasma frequencies missed the measured ones by 13% in the median and were mostly too high, most of all in the magnets Fe and FeSn, at 1.7 and 2.6 times the measured."}, "notes": ["BoltzTraP2 interpolated the bands from 2862 irreducible k-points. The sums over the Fermi surface are at 300 K, without spin–orbit coupling. The plasma frequency is Drude's, unscreened. All electrons are taken to have one mean free path λ, which isn't calculated. Correlations that make electrons heavier are left out."], "caution": "The crystal's structure or ground state is in some doubt; see the notes after the results.", "values": {"plasma_frequency_eV": 2.11, "rms_fermi_velocity_1e5_m_per_s": 2.59, "resistivity_times_mean_free_path_1e-16_ohm_m2": 31.0, "lowest_plasma_frequency_eV": 1.98, "highest_plasma_frequency_eV": 2.24, "resistivity_times_mean_free_path_along_best_axis_1e-16_ohm_m2": 28.0, "resistivity_times_mean_free_path_along_worst_axis_1e-16_ohm_m2": 34.3}, "structure": {"cell": {"a": 5.935, "b": 6.851, "c": 8.642, "alpha": 66.49, "beta": 76.38, "gamma": 65.73}, "sites": [["La", "2i", 0.0581, 0.1511, 0.1264], ["La", "2i", 0.3522, 0.1941, 0.676], ["La", "2i", 0.3949, 0.4638, 0.2284], ["Ru", "2i", 0.4148, 0.8492, 0.9602], ["Ag", "2i", 0.105, 0.763, 0.515]], "relaxed_in": "r²SCAN", "starting_structure": "a calculated one from the Alexandria database"}, "ground_state": {"method": "r²SCAN", "program": "dft", "energy_above_hull_meV_per_atom": 39, "magnetic_order": "none"}, "notes_on_the_results": {"notes": ["The plasma frequency is 2.24 eV at 27° from [1−10], 2.09 at 12° from [110] and 1.98 at 10° from [10−1], with a root mean square of 2.11. On their own k-mesh, these sums have 0.74 states per eV and atom at the Fermi level.", "The resistivity times λ is 28.0 × 10⁻¹⁶ Ω m² at 25° from the normal to the bc plane, 31.3 at 17° from b and 34.3 at 15° from the normal to the ab plane, with a harmonic mean of 31.0.", "The remaining notes are on the crystal's structure and ground state.", "The crystal lies 39 meV per atom above another structure of this formula, one from Alexandria in space group Pnma."]}, "run_times": {"this_property": ["r²SCAN single point with band energies, 9 runs (10 atoms, 168 k-points): from 21 s (bands at 141 k-points) to 56 s (bands at 954 k-points) on 16 vCPUs (AMD EPYC), summing to 5.9 min.", "BoltzTraP2, band interpolation and Boltzmann transport, 4 runs (10 atoms): from 2 s (6 bands, 141 irreducible k-points) to 37 s (7 bands, 2,862 irreducible k-points) on 4 vCPUs (AMD EPYC), summing to 46 s.", "Together these used 97 vCPU-minutes."]}}